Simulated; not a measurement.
{"material": "amorphous SiO₂/largely crystalline HfO₂ with an oxide layer of 75% Sc and 25% Ba", "family": "dipole layers between amorphous silica and largely crystalline hafnia", "design": {"dopant": "Ba", "codopant": "Sc", "share": 75}, "added_cations_1e14_per_cm2": {"Ba": 1.81, "Sc": 5.44}, "method": "Learned potentials made this structure. NEP89 quenched the two films, and PET-MAD relaxed them, and then, with every mass set to 25 u, melted the middle of the stack at 5000 K, held it at 3200 K for 4.5 ps, cooled it to 1400 K in 9 ps and then to 100 K, and relaxed it. r²SCAN at 500 eV (PAW, Γ point, dipole correction) then relaxed it for up to 12 steps, towards 0.12 eV/Å. Atoms tagged 0 stayed where the potentials put them, and those tagged 2 moved as one body. The undoped stacks' and crystalline oxides' values were calculated beforehand in the DFT code, with the same PAW files. A threshold shift is the vacuum step of a blank, which is the same stack with a layer of HfO₂, less this stack's.", "check_against_measurements": "This method missed its check: for six elements, differences between mean shifts were 0.32 V off, where 0.25 was allowed and predicting no change gives 0.44. That supports a large change's direction, and not its size. The other quantities are unchecked. No measured shift was compared for Ba. Measured with Sc alone, in other stacks: −0.05 V for a whole film of its oxide, with fixed charge taken out (Adachi et al., ECS Transactions 11(4), 157, 2007).", "limits": "There is no silicon channel, gate metal or fixed charge, and the layer was put at the interface by hand. The potentials have no explicit long-range electrostatics. PET-MAD's energies favour large dipoles more than r²SCAN's do, so it probably exaggerates differences between layers. The slab's free faces can set its gap. The melt's height is fixed by an assumed volume for each oxide, which the added thickness mostly repeats.", "note": "This is one small glass. Its step scatters from glass to glass by 0.6 to 1.2 V, depending on the layer, so only the mean of many is a prediction. A state's shares are as the DFT code divides it among the atoms, and another division would give other shares.", "zero_of_the_shifts": "The blank only adds HfO₂ to HfO₂, which should shift nothing, yet its vacuum step lies 0.26 ± 0.05 V from that of the stack with no layer, for an unknown cause. So the zero of these shifts is unsure by about that much, and those from the blank were mostly more negative than the measured ones.", "threshold_shift_of_all_cells_V": {"mean": -0.555, "standard_error": 0.081, "cells": 128, "mean_from_the_stack_with_no_layer": -0.291}, "r2SCAN": {"vacuum_step_hafnia_less_silica_eV": -2.091, "slab_gap_eV": 3.865, "highest_filled_state_shares": {"Si": 0.02, "O": 0.94, "Hf": 0.0, "Sc": 0.04, "Ba": 0.0}, "lowest_empty_state_shares": {"Si": 0.0, "O": 0.39, "Hf": 0.61, "Sc": 0.0, "Ba": 0.0}, "threshold_shift_V": 0.547, "largest_force_left_eV_per_angstrom": 0.094, "dopants": {"Ba": {"effective_coordination_number": 6.06, "oxygen_bond_angstrom": 2.852, "share_of_its_oxygens_on_Si": 0.38, "share_of_its_oxygens_on_Hf": 0.62}, "Sc": {"effective_coordination_number": 5.13, "oxygen_bond_angstrom": 2.083, "share_of_its_oxygens_on_Si": 0.33, "share_of_its_oxygens_on_Hf": 0.63}}, "Si_O_Si_bridges": 43, "oxygens_on_one_Si": 10, "O_O_bonds": 0}, "structure_from_the_learned_potentials": {"cell_angstrom": [10.5, 10.5, 29.0], "elements": "Si O Si Si Si O O O O Si O O Si O O O O O Si O O Si O O Si Si O Si O Si O O O O Si O O Si O Si O O O Si Si O Si Si Si O Si O O O Si O O O O O O O O Si O O O O O Si O O Hf O Hf O O O O O O Hf O O O Hf Hf O Hf O O Hf Hf Hf O O Hf O Hf O O Hf Hf Hf O Hf O O O Hf O O Hf Hf Hf O O O O O O Hf O O Hf O O O O O O O O O O Hf O O Hf Hf O O O O Sc O O O O O Sc Sc O Ba O O O Sc O Sc Ba O Sc", "tags": "0000100111000100000111001101100111011011100001101100001110011011110010002212121222122121222221112111211221222211221221211221112222211111121111111111111111111111111", "positions_angstrom": [[8.664, 9.329, 6.352], [10.185, 8.838, 6.291], [7.684, 6.596, 6.205], [7.259, 2.282, 8.631], [7.727, 8.974, 11.799], [2.057, 10.131, 6.273], [5.978, 1.662, 7.837], [10.276, 6.009, 12.473], [4.74, 7.535, 11.985], [2.744, 2.348, 9.266], [9.453, 3.037, 5.358], [3.985, 9.291, 7.748], [4.941, 5.082, 6.378], [10.218, 10.301, 9.756], [10.035, 4.465, 7.607], [1.264, 8.725, 8.336], [8.048, 9.364, 7.872], [1.68, 3.224, 8.404], [7.469, 8.053, 8.671], [3.691, 9.841, 12.677], [3.615, 7.3, 9.624], [2.068, 9.518, 12.461], [6.226, 5.941, 5.862], [8.746, 0.332, 5.741], [5.239, 4.34, 9.297], [4.038, 6.422, 10.929], [8.416, 2.32, 7.515], [9.258, 0.77, 10.672], [4.106, 3.199, 9.481], [5.539, 1.998, 6.291], [4.389, 0.881, 6.021], [8.473, 5.696, 10.832], [10.341, 7.592, 10.251], [8.008, 1.444, 9.849], [3.386, 0.126, 7.062], [2.193, 1.956, 10.75], [0.478, 5.034, 10.02], [2.026, 5.938, 6.225], [8.7, 10.269, 11.822], [4.87, 9.165, 11.794], [6.713, 3.673, 9.231], [6.88, 1.986, 5.368], [7.811, 8.13, 5.603], [4.512, 8.522, 9.049], [0.859, 4.606, 8.521], [10.171, 1.898, 11.45], [1.212, 1.881, 12.065], [1.22, 8.806, 6.715], [10.028, 6.081, 10.843], [5.2, 5.356, 10.551], [9.922, 4.499, 5.978], [8.8, 5.603, 5.583], [1.813, 5.718, 7.826], [5.887, 7.891, 8.53], [8.867, 7.304, 16.102], [1.504, 2.952, 13.248], [6.289, 9.648, 12.345], [4.932, 5.23, 7.981], [3.539, 5.602, 5.76], [1.814, 9.178, 10.896], [1.338, 0.408, 12.803], [0.9, 5.006, 5.462], [4.734, 9.582, 10.25], [0.628, 8.936, 9.803], [7.643, 8.419, 10.252], [8.044, 7.824, 12.833], [4.967, 3.49, 6.067], [1.839, 7.519, 5.972], [1.778, 8.239, 13.401], [8.409, 1.913, 5.944], [7.998, 6.759, 7.819], [3.024, 1.074, 8.306], [6.182, 5.224, 22.116], [7.294, 3.474, 21.826], [4.508, 10.494, 19.385], [10.015, 10.471, 21.628], [8.682, 5.261, 19.739], [7.624, 1.725, 23.64], [8.299, 0.403, 18.476], [4.816, 1.721, 23.592], [10.014, 3.467, 21.624], [3.518, 10.471, 23.215], [10.294, 8.009, 15.817], [2.046, 10.47, 21.823], [7.296, 10.476, 21.826], [1.796, 1.534, 17.884], [0.93, 1.721, 22.105], [5.964, 5.24, 19.982], [0.932, 8.721, 22.108], [2.374, 8.722, 23.638], [2.373, 1.724, 23.631], [8.77, 3.471, 23.213], [0.932, 5.22, 22.106], [9.973, 3.61, 19.498], [8.449, 3.284, 18.161], [8.949, 6.142, 14.893], [6.183, 8.725, 22.114], [4.314, 7.659, 15.128], [9.868, 6.913, 19.44], [8.775, 6.43, 17.551], [4.766, 10.474, 21.632], [4.606, 7.08, 19.53], [2.039, 5.332, 18.201], [8.769, 10.473, 23.215], [7.626, 5.222, 23.642], [2.803, 3.564, 14.833], [10.068, 1.722, 23.584], [4.816, 5.222, 23.591], [2.044, 6.971, 21.824], [6.18, 1.724, 22.115], [5.965, 6.925, 18.01], [4.4, 2.433, 14.63], [3.518, 6.97, 23.216], [3.516, 3.471, 23.215], [9.882, 10.29, 19.505], [10.013, 6.97, 21.624], [4.816, 8.721, 23.588], [3.4, 8.76, 19.719], [2.373, 5.221, 23.637], [4.413, 5.054, 14.491], [5.818, 3.501, 18.066], [8.772, 6.971, 23.216], [7.626, 8.727, 23.642], [0.887, 3.587, 18.036], [4.606, 3.466, 19.608], [1.887, 2.208, 16.043], [4.765, 6.972, 21.631], [10.068, 5.219, 23.581], [4.765, 3.471, 21.632], [2.045, 3.473, 21.82], [10.068, 8.716, 23.584], [0.683, 8.69, 19.98], [0.618, 10.379, 17.942], [5.893, 8.799, 19.907], [5.865, 1.687, 19.939], [4.689, 6.163, 16.314], [0.723, 5.218, 19.988], [7.294, 6.975, 21.831], [6.996, 1.799, 17.846], [7.197, 5.151, 18.248], [3.299, 1.965, 19.253], [5.802, 0.016, 17.787], [7.045, 2.064, 15.906], [8.703, 8.549, 19.392], [3.282, 6.604, 13.66], [6.474, 5.134, 16.254], [3.44, 5.168, 19.616], [2.911, 5.811, 11.843], [3.383, 7.027, 17.809], [0.341, 1.705, 19.847], [7.161, 8.941, 18.158], [6.056, 3.646, 14.853], [7.508, 4.079, 13.627], [4.993, 10.37, 15.188], [1.764, 5.585, 14.629], [3.275, 4.601, 16.758], [7.663, 8.387, 16.301], [0.348, 6.947, 14.208], [0.86, 6.941, 18.076], [8.156, 5.829, 12.8], [9.525, 3.419, 15.002], [3.147, 10.424, 17.764], [1.984, 8.716, 18.276]]}, "structure_after_r2SCAN": {"cell_angstrom": [10.5, 10.5, 29.0], "elements": "Si O Si Si Si O O O O Si O O Si O O O O O Si O O Si O O Si Si O Si O Si O O O O Si O O Si O Si O O O Si Si O Si Si Si O Si O O O Si O O O O O O O O Si O O O O O Si O O Hf O Hf O O O O O O Hf O O O Hf Hf O Hf O O Hf Hf Hf O O Hf O Hf O O Hf Hf Hf O Hf O O O Hf O O Hf Hf Hf O O O O O O Hf O O Hf O O O O O O O O O O Hf O O Hf Hf O O O O Sc O O O O O Sc Sc O Ba O O O Sc O Sc Ba O Sc", "tags": "0000100111000100000111001101100111011011100001101100001110011011110010002212121222122121222221112111211221222211221221211221112222211111121111111111111111111111111", "positions_angstrom": [[8.664, 9.329, 6.352], [10.185, 8.838, 6.291], [7.684, 6.596, 6.205], [7.259, 2.282, 8.631], [7.709, 9.006, 11.786], [2.057, 10.131, 6.273], [5.978, 1.662, 7.837], [10.176, 5.936, 12.401], [4.681, 7.526, 11.93], [2.754, 2.352, 9.244], [9.453, 3.037, 5.358], [3.985, 9.291, 7.748], [4.941, 5.082, 6.378], [10.158, 10.276, 9.74], [10.035, 4.465, 7.607], [1.264, 8.725, 8.336], [8.048, 9.364, 7.872], [1.68, 3.224, 8.404], [7.469, 8.053, 8.671], [3.635, 9.836, 12.626], [3.595, 7.301, 9.576], [2.007, 9.564, 12.405], [6.226, 5.941, 5.862], [8.746, 0.332, 5.741], [5.243, 4.337, 9.288], [3.997, 6.408, 10.865], [8.416, 2.32, 7.515], [9.213, 0.763, 10.637], [4.114, 3.195, 9.483], [5.539, 1.998, 6.291], [4.389, 0.881, 6.021], [8.42, 5.759, 10.691], [10.335, 7.596, 10.244], [7.954, 1.419, 9.841], [3.386, 0.126, 7.062], [2.195, 1.937, 10.713], [0.455, 5.019, 10.01], [2.026, 5.938, 6.225], [8.647, 10.328, 11.841], [4.827, 9.151, 11.768], [6.719, 3.677, 9.226], [6.88, 1.986, 5.368], [7.811, 8.13, 5.603], [4.512, 8.522, 9.049], [0.859, 4.606, 8.521], [10.13, 1.92, 11.355], [1.161, 1.906, 11.967], [1.22, 8.806, 6.715], [9.987, 6.077, 10.777], [5.184, 5.356, 10.545], [9.922, 4.499, 5.978], [8.8, 5.603, 5.583], [1.813, 5.718, 7.826], [5.887, 7.891, 8.53], [8.632, 7.374, 15.821], [1.391, 3.035, 13.096], [6.244, 9.618, 12.348], [4.932, 5.23, 7.981], [3.539, 5.602, 5.76], [1.799, 9.226, 10.842], [1.287, 0.457, 12.754], [0.9, 5.006, 5.462], [4.725, 9.593, 10.236], [0.603, 8.939, 9.779], [7.632, 8.468, 10.245], [8.083, 7.853, 12.792], [4.967, 3.49, 6.067], [1.839, 7.519, 5.972], [1.649, 8.282, 13.311], [8.409, 1.913, 5.944], [7.998, 6.759, 7.819], [3.024, 1.074, 8.306], [6.009, 5.274, 21.779], [7.121, 3.524, 21.488], [4.337, 10.552, 19.07], [9.842, 10.521, 21.291], [8.543, 5.3, 19.433], [7.452, 1.774, 23.302], [8.155, 0.444, 18.154], [4.643, 1.771, 23.254], [9.841, 3.516, 21.287], [3.345, 10.521, 22.878], [10.027, 8.14, 15.564], [1.873, 10.52, 21.486], [7.123, 10.526, 21.489], [1.639, 1.561, 17.599], [0.758, 1.771, 21.768], [5.803, 5.269, 19.663], [0.759, 8.771, 21.77], [2.201, 8.772, 23.3], [2.2, 1.774, 23.294], [8.597, 3.521, 22.876], [0.759, 5.27, 21.769], [9.83, 3.664, 19.162], [8.305, 3.325, 17.847], [8.812, 6.135, 14.722], [6.01, 8.775, 21.777], [4.236, 7.702, 14.904], [9.713, 6.97, 19.106], [8.564, 6.556, 17.3], [4.593, 10.524, 21.294], [4.424, 7.127, 19.211], [1.886, 5.38, 17.863], [8.596, 10.523, 22.877], [7.454, 5.272, 23.305], [2.71, 3.599, 14.638], [9.895, 1.772, 23.247], [4.644, 5.272, 23.253], [1.871, 7.021, 21.487], [6.007, 1.774, 21.778], [5.807, 6.952, 17.732], [4.274, 2.456, 14.396], [3.346, 7.02, 22.879], [3.343, 3.521, 22.878], [9.732, 10.333, 19.172], [9.84, 7.02, 21.287], [4.643, 8.771, 23.25], [3.234, 8.808, 19.395], [2.2, 5.271, 23.299], [4.292, 5.092, 14.27], [5.676, 3.544, 17.746], [8.599, 7.021, 22.878], [7.453, 8.777, 23.304], [0.722, 3.644, 17.698], [4.433, 3.532, 19.263], [1.737, 2.227, 15.78], [4.592, 7.021, 21.294], [9.895, 5.269, 23.244], [4.592, 3.521, 21.295], [1.872, 3.523, 21.482], [9.895, 8.766, 23.246], [0.531, 8.736, 19.645], [0.457, 10.415, 17.607], [5.727, 8.844, 19.589], [5.707, 1.748, 19.619], [4.595, 6.192, 16.058], [0.574, 5.277, 19.649], [7.121, 7.025, 21.494], [6.845, 1.844, 17.557], [7.058, 5.185, 17.957], [3.148, 2.005, 18.952], [5.653, 0.067, 17.504], [6.907, 2.065, 15.625], [8.548, 8.613, 19.109], [3.122, 6.659, 13.521], [6.386, 5.175, 15.966], [3.263, 5.228, 19.315], [2.819, 5.822, 11.726], [3.221, 7.063, 17.491], [0.207, 1.753, 19.515], [7.003, 8.985, 17.879], [5.933, 3.669, 14.587], [7.405, 4.066, 13.382], [5.025, 10.41, 14.934], [1.648, 5.666, 14.574], [3.226, 4.562, 16.57], [7.394, 8.426, 15.985], [0.19, 6.988, 14.078], [0.694, 6.987, 17.73], [8.042, 5.835, 12.645], [9.431, 3.331, 14.738], [2.992, 10.47, 17.461], [1.827, 8.76, 17.934]]}, "run_times": ["melt and quench of 2 cells with the learned potential PET-MAD, 64 runs (163 atoms): 2,089 to 5,390 s each on 4 vCPUs (AMD EPYC, Intel Xeon).", "r²SCAN relaxation, 128 runs (163 atoms): 116 to 1,160 s each on 16 vCPUs (AMD EPYC, Intel Xeon).", "HSE06 single point, 4 runs (163 atoms): 442 to 1,558 s each on 16 vCPUs (AMD EPYC, Intel Xeon)."]}